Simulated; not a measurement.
{"formula": "SrAl2O4", "space_group": "P6_122", "property": "band gap", "method": {"name": "HSE06, without phonons or spin–orbit coupling, but for the values that name the coupling", "program": "dft"}, "caution": "The crystal's structure or ground state is in some doubt; see the notes after the results.", "values": {"band_gap_eV": 5.67, "gap_type": "direct", "valence_top_at": "Γ", "conduction_bottom_at": "Γ", "least_direct_gap_eV": 5.67, "band_gap_with_spin_orbit_eV": 5.67}, "measured": ["Measured on SrAl2O4 (P21): band gap 6.5 eV."], "structure": {"cell": {"a": 5.131, "c": 25.206}, "sites": [["Sr", "6b", -0.0018, -0.0036, 0.25], ["Al", "12c", 0.2931, 0.6427, 0.6487], ["O", "6a", 0.6616, 0, 0], ["O", "6b", 0.4201, 0.8402, 0.25], ["O", "12c", 0.0096, 0.3692, 0.1837]], "relaxed_in": "r²SCAN", "starting_structure": "a calculated one from the Alexandria database"}, "ground_state": {"method": "r²SCAN", "program": "dft", "energy_above_hull_meV_per_atom": 11, "band_gap_eV": 4.64, "magnetic_order": "none"}, "notes_on_the_results": {"notes": ["Spin–orbit coupling doesn't change the gap in r²SCAN on this structure, and so is taken not to change HSE06's.", "The remaining notes are on the crystal's structure and ground state.", "The crystal lies 11 meV per atom above another structure of this formula, a measured one (COD 2002284) in space group P2_1."], "on_the_method": {"known_error": "In our tests on crystals other than halides to which it gave 4 to 6 eV, HSE06 missed 14 measured band gaps by 0.4 eV on average, nearly always too narrow, and 28 edges of absorption by as much, either way."}}, "run_times": {"this_property": ["HSE06 single point with band energies (42 atoms, 16 k-points, bands at 4 k-points): 60 s on 16 vCPUs (AMD EPYC).", "r²SCAN+SOC single point with band energies (42 atoms, 25 k-points, with a search for the band edges over many further k-points): 2.0 min on 16 vCPUs (AMD EPYC).", "Together these used 48 vCPU-minutes.", "Of these, the runs added for a study of the band edges with spin–orbit coupling (methods run: r²SCAN+SOC) used 32 vCPU-minutes.", "A calculation may also rest on runs that weren't added for it."]}}